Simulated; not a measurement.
{"formula": "TlSrNpBr6", "space_group": "P-31c", "property": "magnetic ordering temperature, exchange couplings and magnons", "method": {"name": "r²SCAN+U (U = 1 eV on Np) fit to collinear orders' energies, with a classical Monte Carlo", "program": "The DFT code and UppASD 6.0.2", "known_error": "Our tests had too few crystals with such spins to give its error."}, "notes": ["These values belong to the calculated collinear order, which may well not be the real one, and another order would have others.", "The couplings are from the energies of collinear orders, with the relaxed crystal held. 9 runs were made, in cells of up to 36 atoms. The k-meshes have 9 to 18 points.", "The remaining notes are on the crystal's structure and ground state.", "The ground state's moments on neptunium are the spins alone, without the orbital moments that spin–orbit coupling brings. The real moments on neptunium, and their order, may be quite different, or they may vanish.", "With spin–orbit coupling a gap in r²SCAN+U is usually too narrow, so it needn't be nearer the real one than the gap without.", "r²SCAN+U can choose the wrong magnetic order, or give one to a crystal that really has none."], "caution": "Some of these results are doubtful; see the notes after them.", "values": {"curie_temperature_K": null}, "structure": {"cell": {"a": 7.811, "c": 13.683}, "sites": [["Tl", "2b", 0, 0, 0], ["Sr", "2c", "1/3", "2/3", 0.25], ["Np", "2d", "2/3", "1/3", 0.25], ["Br", "12i", 0.0129, 0.3682, 0.6309]], "relaxed_in": "r²SCAN+U (U = 1 eV on Np)", "starting_structure": "a calculated one from the Alexandria database"}, "ground_state": {"method": "r²SCAN+U", "program": "dft", "energy_above_hull_meV_per_atom": 46, "magnetic_order": "ferromagnetic", "kind_of_order_is_decided_in_this_method": false}, "notes_on_the_results": {"notes": ["The fit is too poor for any of the figures below to be given as a value. Such a misfit comes from couplings of more than two spins, from orbitals that are filled differently in different orders, or from longer couplings than could be fitted.", "They are fitted to E = −Σ J e·e over pairs of unit vectors, so a positive J favours parallel spins. There are 2 couplings, out to 8.2 Å, which take in those of longer bonds. Of the couplings, 1 is too small to tell from none, and taken as none. The fit misses the energies by 0.01 meV per spin, where those energies span 0.02 meV per spin. The spins are Np 4.0 μB, by the orders' net moments. Spin–orbit coupling is left out, and the functional describes the f moments of Np badly, so what follows may be far from the truth.", "No coupling reaches 0.01 meV, so its spins are as good as free, and there are no values.", "The remaining notes are on the crystal's structure and ground state.", "The magnetic order is undecided, since the lowest states are too close to rank with confidence. The spins lie 7.8 Å or more apart and hardly couple, so they would be paramagnetic at all but the lowest temperatures."]}, "run_times": {"this_property": ["r²SCAN+U single point, 2 runs (18 atoms, 18 k-points, spin-polarised): 33 to 42 s each on 4 vCPUs (AMD EPYC).", "r²SCAN+U single point, 7 runs (36 atoms, spin-polarised): from 20 s (9 k-points) to 44 s (12 k-points) on 16 vCPUs (AMD EPYC), summing to 3.3 min.", "Together these used 58 vCPU-minutes."]}}